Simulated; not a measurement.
{"fragment": "SiHI2", "formula": "SiHI2", "covered_by": "Cl*, 14 in the cell, or 8.8 a nm²", "face": "MnP-type RhSi(011)", "about": "Part of a network of reactions for the thermal atomic layer deposition of RhSi on itself. The slab was cut from the crystal at rev-vdW-DF2's lattice (a = 5.570, b = 3.107, c = 6.393 Å), and is 7.0 Å thick, with its lowest 50% of atoms held and Si outermost. In rev-vdW-DF2 it had the lowest surface energy of 38 endings of 9 low-index faces that aren't polar, each in its smallest cell, at chemical potentials midway between those of the film's equilibria with its two neighbouring solids. In rev-vdW-DF2's tests of this slab with Cl, CO and an adatom, a finer k-mesh than the energies' moved an energy of adsorption by up to 0.02 eV (1.2%), and more held layers by 0.05 eV (3.8%), where the percentages are of those energies' mean size. The film is taken to be this form of the crystal, though it may grow in another, or be amorphous.", "method": "Plane-wave PAW DFT in our DFT code. rev-vdW-DF2 made the structures and vibrations, from starts that learned potentials proposed, and r²SCAN+rVV10, optB88-vdW and RPBE are single points on those structures. optB88-vdW is close kin to rev-vdW-DF2, so their agreement shows little. RPBE has no dispersion, so it binds large fragments too weakly, to the slab and to each other. A star marks what is adsorbed. Energies are electronic, with no zero-point energy unless they say so. PET-MAD ran with D3 dispersion. The slab is Rh48Si48, with its lowest 48 atoms held, in a cell of 1.58 nm² by 25 Å, with a dipole correction. Its k-mesh is 2×2 shifted for structures and 2×2 shifted for energies, which are extrapolated from a Gaussian smearing of 0.2 eV. Each energy had a search for lower electronic states. rev-vdW-DF2's also tested for a magnet, and the other methods have spin only where it found one. In a bond or a structure the slab's atoms are marked (s) and the layer's (l), and z is from the slab's highest atom under the layer alone. Atoms count as bonded within 1.22 times the sum of their covalent radii plus 0.1 Å, and hollows of different stacking aren't told apart. Wavenumbers are with the slab held still, so by the reduced mass the stretch of a bond to one of its atoms is too low, by up to about half where that atom is much the lighter. The layer is held still too, so the stretch of a heavy atom's bond to one of its light atoms can be several times too low. The layer's copies are spectators, and whatever the equation names is added to them. Every structure has that same count, which stay whole on the slab but are arranged anew, and its energy is taken against the layer alone, as its own search arranged it, which needn't be the lowest way. What is added can squeeze the spectators into the rest of a small cell, which can cost more than on a wide face at this coverage. Only a metal atom that is added, bare or in a complex, may bond to spectators, and not if one of its ligands is their like. Any other bond to one counts as another species, and so as another step. Whether such a layer would form, or last at a process's temperature, isn't tested here.", "the_layer_alone_in_rev-vdW-DF2": {"copies_by_their_bonds": {"Cl to 1 Si": 8, "Cl to 2 Rh": 6}}, "known_errors": ["Against 9 binding energies of H, O and small molecules on Ru, Rh and Ir, derived from measurements, the mean absolute error was 0.33 eV (29% of the mean size) in rev-vdW-DF2, 0.49 (43%) in r²SCAN+rVV10, 0.33 (29%) in optB88-vdW and 0.29 (25%) in RPBE. In rev-vdW-DF2, all of them were too strong. RPBE's error is mostly that of NH₃ and two alkanes, which it binds too weakly or not at all. In rev-vdW-DF2, 7 differences between them of over 0.2 eV (0.61 on average) were 25% off, and 100% had the right sign. So rev-vdW-DF2 missed our pass mark (0.2 eV and 25%, with differences under 50% off and 85% right in sign). Trends between faces are barely tested. No measured case had a halogen, a precursor or a large ligand, or was on Mo or a compound.", "That check is of clean faces. Among spectators only two values were checked, water's binding among O on Ru and CO's barrier to burning among O on Rh (with 0.44 of a layer, against the measured 0.5), and the mean absolute error was 0.18 eV (20% of the mean size) in rev-vdW-DF2, 0.33 (37%) in r²SCAN+rVV10, 0.18 (21%) in optB88-vdW and 0.27 (30%) in RPBE. These are too few for a pass.", "A lower arrangement may exist. A fragment that is no step's reactant has seldom had such a start.", "Of 161 random states and tops on covered faces, a search twice as long from another seed found one lower by over 0.1 eV for 29 (18%), by 1.12 eV at most, and only a higher one for 25. It found one for 1 of the 2 that had none.", "In 14 random cases with no spin in the narrower cells, VASP's r²SCAN+rVV10 gave the saddles' heights over their two ends within 0.008 eV of this program's on average (1.0% of their mean size), and 0.04 eV at worst."], "search": "The learned potential PET-MAD relaxed 64 starts, and then 32 changes to the lowest. Some were set aside, as it bonded to a spectator (14 starts); a spectator rose out of contact with the slab (8 starts); it broke up (2 starts). Another learned potential relaxed the lowest again. DFT relaxed 2 of the proposed structures.", "reaction": "2 HI(g) + SiH4(g) → SiHI2* + 2.5 H2(g)", "its_energy_eV": {"covered": {"rev-vdW-DF2": -2.62, "r²SCAN+rVV10": -2.7, "optB88-vdW": -2.46, "RPBE": -0.41, "range": "2.29 eV, 112% of their mean size (0.24 eV without RPBE)", "signs": "agree"}, "clean": {"rev-vdW-DF2": -3.23, "r²SCAN+rVV10": -3.42, "optB88-vdW": -3.19, "RPBE": -2.04}}, "rise_from_the_clean_face_eV": {"rev-vdW-DF2": 0.61, "r²SCAN+rVV10": 0.72, "optB88-vdW": 0.73, "RPBE": 1.62, "range": "1.01 eV, 110% of their mean size (0.12 eV without RPBE)", "signs": "agree"}, "in_rev-vdW-DF2": {"bonded": "Si to 2 Rh; H to 1 Rh; I to 2 Rh", "bonded_on_the_clean_face": "Si to 2 Rh; H to 1 Rh; I to 1 Si", "bonds_to_the_slab_Å": {"Si2–Rh(s)": [2.35, 2.38], "H3–Rh(s)": [1.69], "I4–Rh(s)": [2.68, 2.76]}, "own_bonds_Å": {"I1–Si2": 2.46, "Si2–H3": 1.77, "Si2–I4": 2.79}, "bader_charge_e": 0.66, "bader_charges_e": {"I1": -0.31, "Si2": 1.24, "H3": -0.27, "I4": 0.01}, "work_function_eV": {"the_layer_alone": 6.07, "with_it": 5.66}, "wavenumbers_cm-1": "45 61 84 104 107 129 201 251 422 464 868 1673", "to_the_nearest_spectators_Å": ["H3–Cl(l) 2.61", "H3–Cl(l) 2.91", "I4–Cl(l) 3.32"], "structure_Å": "I1 0.00 0.00 3.49; Si2 0.18 0.38 1.06; H3 0.57 -1.34 0.91; I4 1.87 2.58 1.35; Rh(s) -0.95 0.91 -0.93; Rh(s) 1.13 -1.00 -0.64; Rh(s) 3.30 2.36 -1.00; Rh(s) 0.65 3.42 -0.88; Cl(l) 1.65 -3.38 2.12; Cl(l) -1.74 -3.12 1.05; Cl(l) 3.52 -0.20 2.14"}, "doubts": ["Some of these results are doubtful; see the notes after them."], "notes_on_the_results": {"doubts": ["In rev-vdW-DF2 3 of 5 starts of SiHI2* on the clean face didn't stay as they were. The lowest of those became SiHI* + I*, 0.43 eV below the given state, which may be short-lived."]}, "run_times": ["a search for a fragment's layers with the learned potential PET-MAD (116 atoms): 2,883 s on 16 vCPUs (AMD EPYC).", "anneals by molecular dynamics, and relaxations with a learned potential, and not DFT (110 atoms): 41 s on one shared H100.", "relaxations with a learned potential, and not DFT, 2 runs (110 to 114 atoms): 1 s each on one shared H100.", "rev-vdW-DF2 relaxation of a slab in our DFT code, 7 runs (110 to 114 atoms): 100 to 209 s each on 16 vCPUs (AMD EPYC, Intel Xeon).", "rev-vdW-DF2 single point on a slab in our DFT code, with a search for lower electronic states, 5 runs (110 to 114 atoms): 44 to 839 s each on 16 vCPUs (AMD EPYC, Intel Xeon).", "a search for a fragment's poses with the learned potential PET-MAD (100 atoms): 357 s on 16 vCPUs (AMD EPYC).", "a search for a fragment's poses among spectators with the learned potential PET-MAD (114 atoms): 312 s on 16 vCPUs (AMD EPYC).", "r²SCAN+rVV10 single point on a slab in our DFT code, with a search for lower electronic states, 2 runs (110 to 114 atoms): 207 to 350 s each on 16 vCPUs (AMD EPYC, Intel Xeon).", "optB88-vdW single point on a slab in our DFT code, with a search for lower electronic states, 2 runs (110 to 114 atoms): 55 to 144 s each on 16 vCPUs (Intel Xeon).", "RPBE single point on a slab in our DFT code, with a search for lower electronic states, 2 runs (110 to 114 atoms): 61 to 63 s each on 16 vCPUs (Intel Xeon).", "rev-vdW-DF2 force constants of an adsorbate by finite differences in our DFT code (114 atoms): 540 s on 16 vCPUs (AMD EPYC)."]}